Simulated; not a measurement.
{"formula": "Na2Ga2GeS6", "space_group": "Fdd2", "property": "relaxed structure and ground state", "method": {"name": "PBE", "program": "VASP 6.6.1", "in_general": "The crystal is relaxed with density functional theory in VASP, a plane-wave PAW code, using PBE, a GGA functional, with spin. DFT starts from a learned potential's guess (PET-MAD or PET-OMat) where that lies near the starting structure, and from the starting structure too where the guess goes far. A few collinear magnetic orders are tried wherever a moment survives, and the relaxation keeps the starting symmetry unless such an order lowers it. All this is at 0 K, for perfectly ordered crystals, without zero-point energy, spin–orbit coupling, a Hubbard U or long-range dispersion forces. VASP gives the energies, forces and stresses, and our own optimiser moves the atoms and the cell, with the stress corrected for the finite cutoff."}, "values": {"volume_Å3_per_atom": 24.65, "density_g_per_cm3": 2.76, "formation_energy_eV_per_atom": -0.82, "band_gap_eV": 2.58, "least_direct_gap_eV": 2.58, "magnetic_order": "none"}, "structure": {"cell": {"a": 12.652, "b": 22.982, "c": 7.461}, "sites": [["Na", "16b", 0.0845, 0.206, 0], ["Ga", "16b", 0.1074, 0.1176, 0.5368], ["Ge", "8a", 0, 0, 0.2559], ["S", "16b", 0.051, 0.4258, 0.583], ["S", "16b", 0.0676, 0.3618, 0.0667], ["S", "16b", 0.1105, 0.2742, 0.6774]], "relaxed_in": "PBE", "starting_structure": "a measured one from the Crystallography Open Database", "before_relaxation": {"space_group": "Fdd2", "cell": {"a": 12.405, "b": 22.73, "c": 7.274}, "sites": [["Na", "16b", 0.0814, 0.2052, 0], ["Ga", "16b", 0.1151, 0.1153, 0.5307], ["Ge", "8a", 0, 0, 0.259], ["S", "16b", 0.0478, 0.4241, 0.5792], ["S", "16b", 0.0608, 0.3635, 0.0667], ["S", "16b", 0.1069, 0.2725, 0.6837]]}}, "measured": ["Measured at an unlisted temperature: a = 12.405 Å, b = 22.730 Å and c = 7.274 Å (Yohannan and Vidyasagar, Journal of Solid State Chemistry, 2016; COD 1561497). The relaxed volume is 5.8% larger. In the measured cell, the relaxed fractional coordinates put every atom within 0.12 Å of its measured place."], "notes_on_the_results": {"notes": ["Relaxed Na₂Ga₂GeS₆: space group Fdd2, 22 atoms in the primitive cell, 24.65 Å³ per atom, 2.76 g/cm³", "Neighbours: Na has 6 S (4 at 2.84 to 2.96 and 2 at 3.53 to 3.62 Å) [1 more S at 4.07 Å]. Ga has 4 S (1 at 2.27, 1 at 2.30 and 2 at 2.33 Å) [GaS₄ tetrahedron, angles 101 to 115°]. Ge has 4 S (2 at 2.23 and 2 at 2.25 Å) [GeS₄ tetrahedron]. S1 has 1 Ge at 2.23 Å, 1 Ga at 2.33 Å (Ge–S–Ga 102°) and 2 Na at 2.96 and 3.53 Å. S2 has 2 Ga at 2.27 and 2.30 Å (108° apart) and 1 Na at 2.84 Å. S3 has 1 Ge at 2.25 Å, 1 Ga at 2.33 Å (Ge–S–Ga 107°) and 2 Na at 2.84 and 2.89 Å. The shortest Ga–Ge distance is 3.54 Å, Ga–Ga 3.69 Å and Na–Ga 3.96 Å.", "Formation energy: −0.820 eV per atom, from bcc Na (space group Im-3m), α-Ga (space group Cmce), Ge (space group Fd-3m) and orthorhombic S₈ (space group Fddd).", "Magnetism: no moments survive from a start with parallel spins.", "Band gap (PBE): 2.58 eV, direct, at Γ."]}, "run_times": {"this_calculation": ["VASP, PBE single point, 2 runs (22 atoms): 56 s (15 k-points, spin-polarised, light settings) and 89 s (48 k-points) on 32 vCPUs (AMD EPYC).", "The learned potential PET-OMat, finite-difference Hessian to precondition DFT's relaxation (22 atoms): 12 s on 4 vCPUs (AMD EPYC).", "VASP, PBE relaxation (22 atoms, 15 k-points, 4 steps): 2.0 min on 32 vCPUs (AMD EPYC).", "VASP, PBE single point with band energies (22 atoms, 3×3×3 k-mesh, bands at 31 k-points): 2.0 min on 32 vCPUs (AMD EPYC).", "Together these used 3.5 vCPU-hours."]}}